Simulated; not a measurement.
{"material": "Ir(001) on Sn-ended CaSnO₃(010) (orthorhombic perovskite structure)", "family": "metal films on oxides and halides", "design": {"metal": "Ir(001)", "substrate": "CaSnO3(010):Sn"}, "interface": "Ir(001) on Sn-ended CaSnO₃(010) (orthorhombic perovskite structure)", "metal_structure": "fcc", "model": "A clean film on a clean face, at 0 K. It is strained to a common cell with at least six of its atoms to a layer, and never to a smaller one or a multiple of that, even where the two lattices match, so it usually meets the face at many different sites. The work of adhesion is the work to part them, or twice the metal's surface energy if that is less. The contact angle follows from it by the Young–Dupré equation.", "method": "r²SCAN+rVV10 with PAW at 450 eV, in the DFT code. The learned potential PET-MAD searched for the face's reconstruction and the film's placing, and DFT relaxed the lowest that it found, with the ceramic's lower half held and the film's outer layers rigid. There is no dipole correction. Each material's crystal and surface energy, and an insulator's band edges, were calculated once beforehand, and aren't among this design's timed runs.", "check_against_measurements": {"summary": "The work of adhesion was compared with published wetting, mostly read at second hand (Harding 1970, Ogino 1973, Li 1992, Gladkikh 2015, and others). Nearly all is of liquid drops, whose works were divided by 0.78, the median ratio of the liquids' measured tensions to the calculated surface energies. On 46 pairs, changes were 0.73 J/m² off, against 0.84 for predicting none, but changes of substrate alone were no better than predicting none, and Fe, Co and Ni on silica came out about 1 J/m² too low. So the least change is supported only for a change of metal. A single contact angle, fitted to all pairs, does better, at 0.60. Pairs that reacted in the laboratory were left out, though some are allowed here, such as Ti on MgO. The angle was not scored, and the height and the barrier are unchecked. Three pairs that were found later, on Y₂O₃ and BaTiO₃, were missed by 0.4 to 0.6 J/m², and leave those figures nearly as they are. Only 16 of the listed crystals were compared, so the rest are unchecked, as are films of Sb, Bi and compounds.", "properties": {"work of adhesion": {"bar": "missed, with an error in a change of 0.73 J/m² where at most 0.45 was allowed, and 73% of signs right where 80% were needed", "least_change_taken_as_resolved": "0.8 J/m²"}}, "failed": {"a work of adhesion's change between two substrates": "an error in a change of 0.68 J/m², against a bar of 0.45 and 0.60 for predicting no change"}}, "known_limit": "The work to part is the strained film's, while the metal's surface energy is the unstrained one. The contact angle, the cap on the work of adhesion and any interface energy therefore mix the two, and may be biased where the strain changes the film's area by over 5%, as it does in this cell. The size of that bias wasn't calculated.", "warnings": ["This face's ending names its highest atoms, or an ionic crystal's highest cation, which needn't make up its whole outer plane."], "caution": "Some of these results are doubtful; see the notes after them.", "work_of_adhesion_J_per_m2": 2.29, "work_to_part_J_per_m2": 2.29, "work_to_part_before_sides_relax_J_per_m2": 2.95, "work_to_part_by_PET_MAD_J_per_m2": 1.84, "given_back_as_sides_relax_J_per_m2": {"film": 0.09, "ceramic": 0.58}, "contact_angle_degrees": 111, "metal_surface_energy_J_per_m2": 3.55, "ceramic_surface_energy_mean_of_both_faces_J_per_m2": 1.57, "first_layer_above_highest_ceramic_atom_angstrom": 1.95, "first_layer_to_nearest_ceramic_atom": {"Ir–Ca": {"least_angstrom": 4.34, "mean_angstrom": 4.82, "film_atoms": 9, "film_atoms_near_the_least": 3, "near_means_within_angstrom": 0.35}, "Ir–O": {"least_angstrom": 2.07, "mean_angstrom": 2.7, "film_atoms": 9, "film_atoms_near_the_least": 4, "near_means_within_angstrom": 0.35}, "Ir–Sn": {"least_angstrom": 2.68, "mean_angstrom": 3.0, "film_atoms": 9, "film_atoms_near_the_least": 5, "near_means_within_angstrom": 0.35}}, "in_the_top_angstrom_of_a_cell_of_the_bare_face": "4 O and 2 Sn", "area_angstrom2": 62.3, "film_principal_strains": [-0.0141, -0.0441], "angle_as_laid_between_film_shortest_in_plane_bond_and_face_shortest_repeat_degrees": 45.9, "k_mesh": [3, 3, 1], "electron_barrier_with_HSE06_edges_eV": 1.85, "ceramic_HSE06_gap_on_its_mesh_eV": 4.28, "barrier_range_over_the_middle_atoms_eV": 0.2, "barrier_definition": "The bulk's HSE06 conduction edge, lined up on the electrostatic potential at the slab's middle atoms, less the slab's r²SCAN+rVV10 Fermi level. The range is the span of those atoms' line-ups. That span is between single sites of a thin, relaxed slab, and isn't the mean's error. In 173 test designs the innermost atoms alone moved the mean by at most about 0.25 eV.", "bulk_HSE06_and_r2SCAN_edges_seconds_on_16_CPUs": 194, "crystals": ["CaSnO₃ is indexed in Pnma, with a = 5.670 Å, b = 7.870 Å, c = 5.498 Å, as DFT relaxed it. It started from the Crystallography Open Database's entry 9015404, which PET-MAD relaxed first."], "structure_relaxed_by_PET_MAD": {"cell_angstrom": [[5.498, 5.67, 0.0], [-5.498, 5.67, 0.0], [0.0, 0.0, 33.26]], "elements": ["Ca", "Ca", "Ca", "Ca", "O", "O", "O", "O", "O", "O", "O", "O", "Sn", "Sn", "Sn", "Sn", "O", "O", "O", "O", "Ca", "Ca", "Ca", "Ca", "O", "O", "O", "O", "O", "O", "O", "O", "Sn", "Sn", "Sn", "Sn", "O", "O", "O", "O", "Ca", "Ca", "Ca", "Ca", "O", "O", "O", "O", "O", "O", "O", "O", "Sn", "Sn", "Sn", "Sn", "O", "O", "O", "O", "Ca", "Ca", "Ca", "Ca", "O", "O", "O", "O", "O", "O", "O", "O", "Sn", "Sn", "Sn", "Sn", "O", "O", "O", "O", "Ir", "Ir", "Ir", "Ir", "Ir", "Ir", "Ir", "Ir", "Ir", "Ir", "Ir", "Ir", "Ir", "Ir", "Ir", "Ir", "Ir", "Ir", "Ir", "Ir", "Ir", "Ir", "Ir", "Ir", "Ir", "Ir", "Ir", "Ir", "Ir", "Ir", "Ir", "Ir", "Ir", "Ir", "Ir", "Ir"], "positions_angstrom": [[-2.626, 6.03, 5.681], [2.871, 6.03, 5.681], [-0.128, 3.195, 5.681], [-0.128, 8.865, 5.681], [-2.274, 8.276, 5.5], [-2.274, 2.606, 5.5], [5.018, 5.441, 5.5], [-0.48, 5.441, 5.5], [1.713, 4.588, 7.066], [-3.784, 4.588, 7.066], [1.03, 1.754, 7.066], [1.03, 7.424, 7.066], [2.73, 2.85, 7.451], [2.73, 8.521, 7.451], [0.014, 0.015, 7.451], [0.014, 5.686, 7.451], [-1.702, 6.779, 7.883], [3.796, 6.779, 7.883], [-1.052, 9.614, 7.883], [-1.052, 3.944, 7.883], [2.822, 5.36, 9.44], [-2.675, 5.36, 9.44], [-0.076, 8.195, 9.439], [-0.076, 2.525, 9.439], [2.181, 3.057, 9.436], [2.181, 8.728, 9.436], [-4.932, 5.892, 9.436], [0.565, 5.892, 9.436], [-1.081, 9.64, 10.986], [-1.081, 3.97, 10.986], [-1.669, 6.805, 10.986], [3.829, 6.805, 10.986], [-5.497, 5.67, 11.4], [0.001, 5.67, 11.4], [2.747, 2.834, 11.4], [2.747, 8.505, 11.4], [1.084, 1.697, 11.836], [1.084, 7.367, 11.836], [1.665, 4.532, 11.836], [-3.832, 4.532, 11.836], [-2.81, 5.963, 13.379], [2.676, 5.978, 13.381], [0.052, 3.132, 13.376], [0.082, 8.81, 13.386], [-2.178, 8.291, 13.372], [-2.21, 2.631, 13.392], [4.937, 5.463, 13.379], [-0.545, 5.46, 13.385], [1.679, 4.543, 14.958], [-3.821, 4.545, 14.967], [1.082, 1.702, 14.926], [1.071, 7.386, 14.985], [2.755, 2.83, 15.338], [-2.757, 2.838, 15.392], [-0.002, 0.01, 15.355], [0.012, 5.661, 15.37], [-1.653, 6.798, 15.745], [3.82, 6.808, 15.77], [-1.074, 9.643, 15.74], [-1.079, 3.964, 15.756], [2.815, 5.34, 17.313], [-2.666, 5.394, 17.288], [-0.08, 8.189, 17.26], [-0.058, 2.561, 17.315], [2.213, 2.993, 17.323], [2.124, 8.764, 17.427], [-4.914, 5.903, 17.344], [0.594, 5.876, 17.386], [-1.09, 9.661, 18.735], [-1.185, 4.089, 18.668], [-1.53, 6.861, 18.733], [3.845, 6.907, 18.708], [-5.595, 5.681, 19.25], [-0.01, 5.6, 19.345], [2.835, 2.747, 19.277], [2.806, 8.549, 19.359], [0.908, 1.932, 19.592], [1.146, 7.358, 19.918], [1.868, 4.597, 19.58], [-3.846, 4.756, 19.86], [-0.318, 5.096, 21.96], [2.293, 4.346, 21.609], [-2.319, 7.271, 21.917], [-2.115, 3.185, 21.975], [0.535, 2.315, 21.625], [-4.078, 5.254, 21.894], [1.575, 6.943, 21.916], [4.247, 6.079, 21.676], [-0.531, 9.127, 21.964], [-0.4, 7.096, 23.811], [1.454, 5.222, 23.913], [3.24, 3.337, 23.9], [-2.213, 5.188, 23.818], [-0.341, 3.281, 23.919], [1.434, 1.4, 23.882], [-4.059, 3.3, 23.817], [-2.229, 1.434, 23.942], [-0.381, -0.462, 23.909], [-0.386, 5.199, 25.843], [1.447, 3.309, 25.843], [-2.218, 7.089, 25.843], [-2.218, 3.309, 25.843], [-0.386, 1.419, 25.843], [-4.051, 5.199, 25.843], [1.447, 7.089, 25.843], [3.28, 5.199, 25.843], [-0.386, 8.979, 25.843], [-0.386, 7.089, 27.76], [1.447, 5.199, 27.76], [3.28, 3.309, 27.76], [-2.218, 5.199, 27.76], [-0.386, 3.309, 27.76], [1.447, 1.419, 27.76], [-4.051, 3.309, 27.76], [-2.218, 1.419, 27.76], [-0.386, -0.471, 27.76]]}, "structure_relaxed_by_DFT": {"cell_angstrom": [[5.498, 5.67, 0.0], [-5.498, 5.67, 0.0], [0.0, 0.0, 33.26]], "elements": ["Ca", "Ca", "Ca", "Ca", "O", "O", "O", "O", "O", "O", "O", "O", "Sn", "Sn", "Sn", "Sn", "O", "O", "O", "O", "Ca", "Ca", "Ca", "Ca", "O", "O", "O", "O", "O", "O", "O", "O", "Sn", "Sn", "Sn", "Sn", "O", "O", "O", "O", "Ca", "Ca", "Ca", "Ca", "O", "O", "O", "O", "O", "O", "O", "O", "Sn", "Sn", "Sn", "Sn", "O", "O", "O", "O", "Ca", "Ca", "Ca", "Ca", "O", "O", "O", "O", "O", "O", "O", "O", "Sn", "Sn", "Sn", "Sn", "O", "O", "O", "O", "Ir", "Ir", "Ir", "Ir", "Ir", "Ir", "Ir", "Ir", "Ir", "Ir", "Ir", "Ir", "Ir", "Ir", "Ir", "Ir", "Ir", "Ir", "Ir", "Ir", "Ir", "Ir", "Ir", "Ir", "Ir", "Ir", "Ir", "Ir", "Ir", "Ir", "Ir", "Ir", "Ir", "Ir", "Ir", "Ir"], "positions_angstrom": [[-2.626, 6.03, 5.681], [2.871, 6.03, 5.681], [-0.128, 3.195, 5.681], [-0.128, 8.865, 5.681], [-2.274, 8.276, 5.5], [-2.274, 2.606, 5.5], [5.018, 5.441, 5.5], [-0.48, 5.441, 5.5], [1.713, 4.588, 7.066], [-3.784, 4.588, 7.066], [1.03, 1.754, 7.066], [1.03, 7.424, 7.066], [2.73, 2.85, 7.451], [2.73, 8.521, 7.451], [0.014, 0.015, 7.451], [0.014, 5.686, 7.451], [-1.702, 6.779, 7.883], [3.796, 6.779, 7.883], [-1.052, 9.614, 7.883], [-1.052, 3.944, 7.883], [2.822, 5.36, 9.44], [-2.675, 5.36, 9.44], [-0.076, 8.195, 9.439], [-0.076, 2.525, 9.439], [2.181, 3.057, 9.436], [2.181, 8.728, 9.436], [-4.932, 5.892, 9.436], [0.565, 5.892, 9.436], [-1.081, 9.64, 10.986], [-1.081, 3.97, 10.986], [-1.669, 6.805, 10.986], [3.829, 6.805, 10.986], [-5.497, 5.67, 11.4], [0.001, 5.67, 11.4], [2.747, 2.834, 11.4], [2.747, 8.505, 11.4], [1.084, 1.697, 11.836], [1.084, 7.367, 11.836], [1.665, 4.532, 11.836], [-3.832, 4.532, 11.836], [-2.808, 5.967, 13.366], [2.673, 5.977, 13.362], [0.057, 3.135, 13.361], [0.081, 8.81, 13.369], [-2.174, 8.284, 13.366], [-2.202, 2.617, 13.385], [4.929, 5.454, 13.371], [-0.547, 5.453, 13.376], [1.682, 4.536, 14.935], [-3.82, 4.538, 14.944], [1.082, 1.698, 14.905], [1.074, 7.379, 14.959], [2.756, 2.825, 15.323], [-2.754, 2.83, 15.37], [-0.002, 0.004, 15.332], [0.016, 5.655, 15.349], [-1.65, 6.794, 15.722], [3.83, 6.808, 15.777], [-1.077, 9.641, 15.735], [-1.08, 3.96, 15.734], [2.82, 5.324, 17.3], [-2.656, 5.374, 17.248], [-0.074, 8.17, 17.236], [-0.06, 2.551, 17.283], [2.208, 2.988, 17.299], [2.133, 8.748, 17.384], [-4.903, 5.905, 17.302], [0.6, 5.866, 17.347], [-1.076, 9.642, 18.719], [-1.174, 4.065, 18.627], [-1.542, 6.845, 18.681], [3.839, 6.87, 18.737], [-5.567, 5.663, 19.203], [-0.022, 5.589, 19.315], [2.835, 2.727, 19.253], [2.81, 8.55, 19.334], [0.899, 1.917, 19.572], [1.14, 7.358, 19.842], [1.864, 4.583, 19.53], [-3.821, 4.757, 19.786], [-0.325, 5.142, 21.935], [2.282, 4.369, 21.545], [-2.305, 7.228, 21.899], [-2.123, 3.219, 21.95], [0.54, 2.289, 21.577], [-4.074, 5.246, 21.83], [1.527, 7.007, 21.864], [4.202, 6.093, 21.603], [-0.52, 9.115, 21.922], [-0.399, 7.119, 23.744], [1.451, 5.24, 23.862], [3.237, 3.347, 23.815], [-2.215, 5.209, 23.747], [-0.336, 3.298, 23.824], [1.422, 1.413, 23.827], [-4.054, 3.316, 23.762], [-2.223, 1.452, 23.877], [-0.404, -0.44, 23.835], [-0.39, 5.216, 25.78], [1.443, 3.326, 25.78], [-2.222, 7.106, 25.78], [-2.222, 3.326, 25.78], [-0.39, 1.436, 25.78], [-4.055, 5.216, 25.78], [1.443, 7.106, 25.78], [3.275, 5.216, 25.78], [-0.39, 8.996, 25.78], [-0.39, 7.106, 27.698], [1.443, 5.216, 27.698], [3.275, 3.326, 27.698], [-2.222, 5.216, 27.698], [-0.39, 3.326, 27.698], [1.443, 1.436, 27.698], [-4.055, 3.326, 27.698], [-2.222, 1.436, 27.698], [-0.39, -0.454, 27.698]]}, "notes_on_the_results": {"warnings": ["The first layer's atoms have moved sideways against one another by 0.6 Å in rms, so that layer has turned or rearranged under the rest of the film, and the results are for that structure. In PET-MAD this placing takes 1.84 J/m² to part, against a median of 1.84 for all 16."]}, "run_times": ["search of a film's placings with PET-MAD (116 atoms): 143 s on 16 vCPUs (AMD EPYC).", "r²SCAN+rVV10 relaxation of a slab, 5 runs (36 to 116 atoms): 71 to 404 s each on 16 vCPUs (AMD EPYC, Intel Xeon).", "r²SCAN+rVV10 levels of a slab (116 atoms): 93 s on 16 vCPUs (Intel Xeon)."]}